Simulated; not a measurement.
{"formula": "LaAuAl2", "space_group": "Cmcm", "property": "optical response and colour of a metal", "method": {"name": "r²SCAN", "program": "dft", "known_error": "In our tests on 21 metals, its reflectance near 633 nm missed the measured one by 4 percentage points in the median, but by 19 to 28 in copper, TiN and AuAl₂, and in an earlier test by 38 in VN."}, "notes": ["The spectrum is that of independent particles, without local fields or spin–orbit coupling. The free electrons' damping isn't calculated, but taken as 0.1 eV. The transitions between bands are smeared by 0.1 eV, and their lifetimes, which would smooth peaks and dips, are left out.", "A reflectance is a flat surface's at normal incidence, and the colour is that of its mirror reflection in daylight. They and ε are means over polarisations. The film is free-standing and has that mean ε, and the sunlight is AM1.5G. The sphere is far smaller than the wavelength, and a value for a range is a mean over photon energy.", "r²SCAN puts the filled d bands of Au too high, so any transitions from them begin too low, in a true metal by some tenths of an eV. r²SCAN misplaces the f levels of La, so the transitions from or to them are unreliable.", "The lowest plasmon is taken as the first energy at which ε₁ rises through zero with an ε₂ under 2, or under 5 if that zero is sharp. The strongest peak of energy loss can lie far higher. Over 8 eV ε₁ often grazes zero, so the plasmon can be many eV wide, and another zero could have counted. Its energy hasn't been tested against measurement."], "structure": {"cell": {"a": 4.615, "b": 10.687, "c": 6.879}, "sites": [["La", "4c", 0, 0.0821, 0.25], ["Au", "4c", 0, 0.7916, 0.25], ["Al", "8f", 0, 0.3694, 0.0552]], "relaxed_in": "r²SCAN", "starting_structure": "a calculated one from the Alexandria database"}, "values": {"unscreened_plasma_energy_of_free_electrons_eV": 3.18, "least_unscreened_plasma_energy_over_polarisations_eV": 3.11, "polarisation_of_plasmon_and_onset": "none, as they are those of the mean ε", "lowest_plasmon_eV": 13.41, "interband_onset_eV": null, "reflectance_percent": {"450 nm": 59, "550 nm": 61, "633 nm": 57, "650 nm": 56}, "permittivity_at_633_nm": {"ε1": 6.2, "ε2": 29}, "interband_ε2": {"0.5 eV": 20, "0.75 eV": 26, "1 eV": 29, "1.25 eV": 38, "1.5 eV": 30, "2 eV": 30, "3 eV": 14, "5 eV": 7.6}, "colour_CIELAB": {"L*": 82, "a*": -3, "b*": 1, "C*": 3}, "sunlight_absorbed_by_an_opaque_piece_percent": 42, "daylight_through_a_10_nm_film_percent": 15, "width_of_hyperbolic_range_eV": 0.0, "absorption_of_a_small_sphere_in_water_um2_per_um3": {"400 to 700 nm": 12, "700 to 1350 nm": 3.7}, "mean_interband_ε2_from_800_to_2500_nm": 30}, "ground_state": {"method": "r²SCAN", "program": "dft", "energy_above_hull_meV_per_atom": 87, "magnetic_order": "none"}, "notes_on_the_results": {"notes": ["The free electrons' plasma energy is 3.18 eV (3.3 along a, 3.1 along b and 3.1 along c). The mean ε₁ first rises through zero at 0.48 eV, but with an ε₂ of 28 that is too damped to count as a plasmon. The lowest zero that is sharp, or has little loss, is the plasmon at 13.41 eV.", "Up to 8 eV, the mean ε₂ of the transitions between bands has local peaks of 38 at 1.3 eV and 10 at 4.6 eV. It is already over 1 at 0.3 eV, the lowest energy that is looked at, so no onset is given. A clear window, in which it stays under 1 just above the plasmon, is looked for only where the plasmon lies under 5 eV.", "At 633 nm, depending on the polarisation, it reflects 53% along a, 59% along b and 58% along c, a contrast of 5 points by the unrounded values.", "The absorption of a small sphere of it in water has no strong, clear peak between 0.5 and 5 eV, but rises to 70 μm² per μm³ by 5 eV. The sphere's plasmon needs ε₁ near −3.5 and a small ε₂.", "From 3.88 eV to 4.47 eV, ε₁ is negative for one polarisation and positive for another, and that is the widest of several such stretches. But to count as hyperbolic it has to be larger in size than ε₂ in both, and no such range is 0.05 eV wide. Within that stretch it comes nearest at 4.28 eV, where ε is 2.8 + 12i along a, −1.9 + 6.8i along b and −2.3 + 8.1i along c."]}, "run_times": {"this_property": ["r²SCAN single point with independent-particle optics (8 atoms, 384 k-points, 111 bands, k·p interpolation between the k-points): 1.9 min on 4 vCPUs (AMD EPYC)."]}}